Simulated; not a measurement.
{"formula": "Y0.25Ca0.75B6", "space_group": "Pm-3m", "property": "random alloy", "of": {"alloy": "Y1-xCaxB6", "x": 0.75}, "method": {"name": "r²SCAN on a special quasirandom cell of 112 atoms, at 0 K and without the entropy of mixing", "program": "The DFT code, and icet 4.0 for the arrangement", "known_error": "We have no test on such alloys, and in our tests on eight alloys of two metals, the mixing energy missed the measured or fitted one by 17 meV per atom on average, and by 48 in Cu–Au."}, "notes": ["In our tests two codes' mixing energies differed by up to 1.3 meV per atom, which here would be 0.05 eV in the interaction parameter.", "Neither end member was found to have moments, and the cell was calculated without spin.", "The cell holds only 4 Y atoms, so it is a rough stand-in for a random alloy.", "The distances are means over each shared site's 24 nearest atoms."], "values": {"mixing_energy_meV_per_atom": -7.4, "interaction_parameter_eV_per_shared_site": -0.275, "formation_energy_eV_per_atom": -0.481, "density_g_per_cm3": 2.78, "volume_Å3_per_atom": 10.0, "volume_above_vegards_law_percent": -0.3, "mean_nearest_neighbour_distances_Å": {"Y–B": 3.02, "Ca–B": 3.03}}, "structure": {"cell": {"a": 4.121}, "sites": [[{"Y": 0.25, "Ca": 0.75}, "1a", 0, 0, 0], ["B", "6f", 0.201, 0.5, 0.5]], "relaxed_in": "r²SCAN", "starting_structure": "one between the relaxed YB6 and CaB6, both begun in the structure of YB6, which is a calculated one from the Materials Project"}, "ground_state": {"method": "r²SCAN", "program": "dft", "energy_above_hull_meV_per_atom": 0}, "notes_on_the_results": {"notes": ["Among measured and predicted phases the hull is of CaB6 (Pm-3m) and CaYB12 (P4/mmm), and lies 4 meV per atom below the end members in this structure, from which the mixing energy is taken. The alloy lies below that hull.", "The mixing energy takes the end members on the cell's own k-points, and would be −7.3 meV per atom with them on their usual meshes. In our tests on small cells of metals, the k-points left errors of up to 4 meV per atom in the mixing energy.", "The structure is the supercell's average, in YB6's symmetry, and the atoms lie up to 0.03 Å from its sites. A learned potential took the relaxation's first steps, and DFT finished it.", "The formation energy is relative to fcc Ca, hcp Y (ferromagnetic in r²SCAN, unlike the real metal; the moments lower that metal by about 40 meV per Y atom) and α-rhombohedral B.", "Another structure of this formula, one built by analogy with a form of LaSm₃B₂₄, in space group Cmmm, is level with the crystal, and has nearly the same volume."]}, "run_times": {"this_property": ["r²SCAN single point, 4 runs (7 atoms): from 3 s (500 k-points, light settings) to 4 s (500 k-points, spin-polarised, light settings) on 4 vCPUs (AMD EPYC), summing to 15 s.", "r²SCAN relaxation (7 atoms, 9×9×9 k-mesh, 6 steps): 5 s on 4 vCPUs (AMD EPYC).", "r²SCAN single point with band energies (7 atoms, 686 k-points, bands at 140 k-points): 4 s on 4 vCPUs (AMD EPYC).", "The learned potential PET-MAD, first guess at the structure, which DFT may not use (7 atoms): 17 s on 4 vCPUs (AMD EPYC).", "r²SCAN single point, 6 runs (7 atoms): from 3 s (500 k-points, spin-polarised, light settings) to 8 s (12×12×12 k-mesh) on 4 vCPUs (AMD EPYC), summing to 32 s.", "r²SCAN single point (112 atoms, 108 k-points): 3.5 min on 16 vCPUs (AMD EPYC).", "r²SCAN relaxation (7 atoms, 9×9×9 k-mesh, 6 steps): 6 s on 4 vCPUs (AMD EPYC).", "r²SCAN relaxation (112 atoms, 60 k-points, 4 steps): 2.7 min on 16 vCPUs (AMD EPYC).", "r²SCAN single point with band energies, 4 runs (7 atoms, 686 k-points): from 4 s (bands at 119 k-points) to 6 s (bands at 346 k-points) on 4 vCPUs (AMD EPYC), summing to 18 s.", "The learned potential PET-MAD, relaxations of the shaken end members, with the choice of their supercell (112 atoms): 41 s on 4 vCPUs (Intel Xeon).", "icet and the learned potential PET-MAD, search for a special quasirandom structure, and its relaxation to start DFT from (112 atoms): 28 s on 4 vCPUs (Intel Xeon).", "Together these used 1.8 vCPU-hours.", "Its runs, timed or not, include those on its pure end members."]}}